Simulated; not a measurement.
{"formula": "GdCuO3", "space_group": "Pnma", "property": "refractive index and optical absorption", "method": {"name": "r²SCAN by independent particles, moved to HSE06's gap, without excitons, local fields, phonons or spin–orbit coupling", "program": "dft"}, "notes": ["The onsets share the error of HSE06's gap. In our one test on a compound with trivalent Cu, Ag or Au, the mixed-valent AgO, HSE06's gap was a few tenths of an eV narrower than the measured one, though it often overstates other metals' gaps between d levels.", "Coordinates of k are in the reciprocal axes of the conventional cell.", "The remaining notes are on the crystal's structure and ground state.", "r²SCAN can choose the wrong magnetic order, or give one to a crystal that really has none."], "caution": "Some of these results are doubtful; see the notes after them.", "structure": {"cell": {"a": 6.292, "b": 7.027, "c": 5.253}, "sites": [["Gd", "4c", 0.1034, 0.25, 0.4747], ["Cu", "4a", 0, 0, 0], ["O", "4c", 0.4608, 0.25, 0.6132], ["O", "8d", 0.1554, 0.5476, 0.7113]], "relaxed_in": "r²SCAN", "starting_structure": "a calculated one from the Open Quantum Materials Database"}, "values": {"refractive_index_at_long_wavelengths": 2.79, "electronic_permittivity": 7.8, "refractive_index_at_589_nm": 3.49, "refractive_index_at_589_nm_by_polarisation": {"along a": 3.36, "along b": 3.62, "along c": 3.51}, "birefringence_at_long_wavelengths": 0.297, "birefringence_at_589_nm": 0.264, "abbe_number": null, "onset_of_direct_absorption_at_1_per_μm_eV": 1.71, "onset_above_band_gap_eV": 0.17, "onset_of_direct_absorption_at_10_per_μm_eV": 1.91, "direct_absorption_at_589_nm_per_μm": 21, "efficiency_of_an_ideal_solar_cell_0.5_μm_thick_by_direct_absorption_percent": 26.7}, "ground_state": {"method": "r²SCAN", "program": "dft", "energy_above_hull_meV_per_atom": 28, "magnetic_order": "antiferromagnetic", "kind_of_order_is_decided_in_this_method": false}, "notes_on_the_results": {"notes": ["The shift to HSE06's gap, of 1.06 eV, is probably set by d or f levels. It would then be false for the other transitions, and this spectrum far from the real one.", "Every transition is moved up by 1.06 eV, which makes the least direct gap 1.58 eV, as in HSE06. The band gap in HSE06 is 1.54 eV, and without phonons nothing is absorbed between the two.", "The transition across r²SCAN's least direct gap, at a point near k = (0.12, 0, 0.3), is forbidden or nearly so: its Kane energy 2|p|²/m is under 0.01 eV. No transition at that point up to 3.0 eV higher has a mean Kane energy of 1 eV.", "Some polarisation reaches 1 per μm at 1.63 eV, and at 1.78 eV all of them do, a spread of 0.16 eV. By axis, it is first reached at 1.75 eV along a, 1.63 eV along b and 1.78 eV along c.", "Up to 9 eV, the mean ε₂, smoothed, has peaks of 8.7 at 2.5 eV and 3.2 at 6.1 eV.", "Light of 589 nm lies above the direct gap, so the index there is the real part of a complex one, which we haven't tested and which can change fast with the wavelength. The mean index doesn't rise from 656 nm to 486, where it is 3.81 and 2.94, so it has no Abbe number.", "Sunlight (AM1.5G) offers 27.6 mA/cm² above the band gap of 1.54 eV, of which a film 500 nm thick on a mirror, with no reflection at its front, absorbs 23.5. With only the radiative loss of a perfect absorber with that gap, a film's efficiency would be 26.7%. That is as uncertain as the absorption near the edge.", "The shift exceeds the gap that it corrects, so the strength of the absorption near the edge is uncertain. Where that absorption is strong, the index is uncertain too, even at long wavelengths. In a magnet one shift for all transitions is crude, and those within an ion's own shell, which colour many such crystals, are missing. r²SCAN misplaces the f levels of Gd, so the transitions from or to them are unreliable.", "In hindsight, the test on AgO probably shows no error of HSE06's.", "The remaining notes are on the crystal's structure and ground state.", "Learned potentials relaxed some other structures of this formula and put them higher, and DFT didn't calculate them, so one may still be lower.", "The magnetic order is undecided, since the lowest states are too close to rank with confidence.", "In r²SCAN, a gap as narrow as this crystal's is often half the real one, or less."], "on_the_method": {"known_error": "In our test on pyrite, in which so large a shift was set by d levels, this method put the edge of absorption over 1 eV too high."}}, "run_times": {"this_property": ["HSE06 single point with band energies (20 atoms, 36 k-points, bands at 9 k-points, spin-polarised): 2.5 min on 16 vCPUs (AMD EPYC).", "r²SCAN single point with independent-particle optics, 2 runs (20 atoms, 160 k-points, spin-polarised): 88 s (1 k-point for the optics, 74 empty bands) and 11 min (102 empty bands) on 16 vCPUs (AMD EPYC).", "Together these used 4.0 vCPU-hours."]}}